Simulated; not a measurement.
{"formula": "YbS", "space_group": "Fm-3m", "property": "the elastic constants, and the bulk, shear and Young's moduli", "method": {"name": "small strains, starting from the crystal as relaxed in r²SCAN", "program": "VASP 6.6.1", "run_in": "r²SCAN", "as_run": ["VASP strained the relaxed crystal, in r²SCAN."], "in_general": "The cell is strained slightly along each independent direction, its atoms are relaxed, and the elastic constants are read from the stresses, in the ground state's own method and magnetic order. The moduli are Hill's means for a dense polycrystal at 0 K. They say how a perfect crystal gives at first, and nothing of when it yields or breaks. Our DFT code, VASP or ABINIT gives the forces and stresses, and our own scripts fit the constants to them. Outside our DFT code they also relax the atoms, and they correct VASP's stress for its cutoff."}, "notes": ["VASP strained the relaxed crystal, in r²SCAN."], "structure": {"cell": {"a": 5.55}, "sites": [["Yb", "4a", 0, 0, 0], ["S", "4b", 0.5, 0.5, 0.5]], "relaxed_in": "r²SCAN", "starting_structure": "a measured one from the Crystallography Open Database"}, "values": {"bulk_modulus_in_GPa": 70, "shear_modulus_in_GPa": 56, "Young's_modulus_in_GPa": 133}, "notes_on_the_results": {"notes": ["Elastic constants in GPa (atoms relaxed under strains of about 2%): C₁₁ = 182, C₁₂ = 13.6, C₄₄ = 42.3.", "A polycrystal, by Hill's mean: bulk modulus 69.8 GPa, shear modulus 56.0 GPa, Young's modulus 133 GPa, Poisson's ratio 0.18."]}, "run_times": {"this_calculation": ["The learned potential PET-OMat, finite-difference Hessian to precondition DFT's relaxation, 2 runs (2 atoms): 1 s each on 4 vCPUs (Intel Xeon).", "VASP, r²SCAN relaxation in a fixed cell for the elastic constants, 2 runs (2 atoms, 21×21×21 k-mesh, 1 step): 7.1 to 7.5 min each on 16 vCPUs (Intel Xeon).", "Together these used 3.9 vCPU-hours."]}}